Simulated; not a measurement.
{"formula": "K2AsHF6", "space_group": "P1", "property": "effective masses", "method": {"name": "r²SCAN without spin–orbit coupling or phonons, as the bare bands' conductivity masses, averaged over each edge's carriers at 300 K", "program": "The DFT code and BoltzTraP2 26.3.1", "known_error": "We have no test on bands as narrow as its holes', whose masses depend strongly on the functional, and whose real carriers often hop as small polarons, while in our tests the electrons' masses of 12 semiconductors were 8% off HSE06's."}, "notes": ["A carrier's mass is the harmonic mean over directions.", "The distance to the next band is the least at one k-point, among the states within 0.1 eV of the edge.", "Coordinates of k are in the reciprocal axes of the conventional cell.", "The remaining notes are on the crystal's structure and ground state.", "The gap of a halide in r²SCAN is typically 25 to 35% too narrow, by our tests."], "caution": "The crystal's structure or ground state is in some doubt; see the notes after the results.", "structure": {"cell": {"a": 4.95, "b": 6.717, "c": 6.278, "alpha": 66.17, "beta": 66.6, "gamma": 71.34}, "sites": [["K", "1a", 0, 0, 0], ["K", "1a", 0.4536, 0.539, 0.6371], ["As", "1a", 0.2083, 0.2772, 0.3109], ["H", "1a", 0.5748, 0.6553, 0.092], ["F", "1a", 0.0563, 0.3619, 0.6126], ["F", "1a", 0.1641, 0.9981, 0.5073], ["F", "1a", 0.4133, 0.1639, 0.0372], ["F", "1a", 0.3979, 0.6286, 1.0179], ["F", "1a", 0.5659, 0.2257, 0.3426], ["F", "1a", 0.7168, 0.6796, 0.1651]], "relaxed_in": "r²SCAN", "starting_structure": "a calculated one from the Alexandria database"}, "values": {"electron_mass_mₑ": 2.3, "electron_masses_by_direction_mₑ": {"at 2° from a": 0.84, "normal to the ac plane": 12, "at 20° from the normal to the ab plane": 49}, "electron_density_of_states_mass_mₑ": 5.7, "effective_density_of_conduction_states_at_300_K_per_cm3": 3.4e+20, "conduction_bottom_at": "zone-boundary point k = (0.5, 0.5, 0.5)", "distance_to_the_next_conduction_band_eV": 1.32, "hole_mass_mₑ": 7.0, "hole_masses_by_direction_mₑ": {"at 10° from a": 2.9, "at 10° from b": 15, "at 6° from the normal to the ab plane": 46}, "hole_density_of_states_mass_mₑ": 8.4, "effective_density_of_valence_states_at_300_K_per_cm3": 6.1e+20, "valence_top_at": "zone-boundary point k = (0.5, 0, 0.5)", "distance_to_the_next_valence_band_eV": 1.57}, "ground_state": {"method": "r²SCAN", "program": "dft", "energy_above_hull_meV_per_atom": 29, "magnetic_order": "none"}, "notes_on_the_results": {"notes": ["The remaining notes are on the crystal's structure and ground state.", "The crystal's relaxation moved far from the starting structure.", "Started from a learned potential's guess instead, DFT relaxes the crystal into another form, with space group P1 and 16.17 Å³ per atom, which is 6 meV per atom lower, and which the energy above the hull doesn't count."]}, "run_times": {"this_property": ["r²SCAN single point with band energies, 5 runs (10 atoms, 60 k-points): from 16 s (bands at 320 k-points) to 21 s (bands at 300 k-points) on 16 vCPUs (Intel Xeon), summing to 94 s.", "BoltzTraP2, band interpolation and Boltzmann transport (10 atoms, 2 bands, 723 irreducible k-points): 16 s on 4 vCPUs (AMD EPYC).", "Together these used 26 vCPU-minutes."]}}